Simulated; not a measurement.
{"material": "amorphous Sr₀.₉Al₀.₁O₁.₀₅ on InP", "family": "amorphous insulators on silicon, germanium and other cubic channels", "design": {"channel": "InP", "host": "Sr", "guest": "Al", "share": 0.1, "nitrogen": 0}, "what": "one cell of amorphous Sr₀.₉Al₀.₁O₁.₀₅", "formula": "Al6Sr49O58", "method": "Quenched from the melt with the learned potential PET-MAD, which also gave the vibrations, and relaxed with its cell in r²SCAN (our DFT code). The gap with vibrations is from one snapshot, so its difference from the gap at rest is noisy. A gap is at Γ. It passes over one filled level for every 20 anions, and up to as many empty ones that are spread over fewer than ten atoms. Our DFT code is version 0.2.0, and VASP is version 6.6.1, in our patched build r10. PET-MAD gives forces in two ways, as the gradient of its energy and by a quicker direct prediction, which needn't agree with it. This cell was quenched with the gradient, and the glasses in the method's own check against measurements with the direct forces. The optical permittivity is from r²SCAN in VASP.", "check_against_measurements": {"summary": "This method failed its check, against internal photoemission from one group on 12 channels and photoemission from seven groups on silicon. Between channels, a change in the insulator's conduction edge over the channel's valence edge was 0.68 eV off (root mean square), where 0.5 was allowed and predicting no change gives 0.70. A change of insulator was 0.69 eV off for electrons, against 0.64, and 0.87 for holes, against 0.92. Without silica, both were about twice as far off as predicting no change. Against internal photoemission, the conduction edges of insulators other than silica lay 0.5 eV too low on silicon, on average, and 0.5 eV too high on germanium. Barriers for holes were 0.7 eV too high on average, and Al₂O₃'s and HfO₂'s on silicon 0.9 to 2.3 eV too high. Nine of the alloy channels weren't compared, SiGe among them. The channel's gap, which the barrier for electrons subtracts, is unchecked, as are the density, the permittivity and the bonds.", "properties": {}}, "caveats": ["By our own rule, a cell is partly crystallised if its cations' strongest Bragg peak is over half a perfect crystal's. Glassy ones have 0.15 to 0.4 of it, and some lie between.", "The hybrid's gaps of these glasses can miss those of real films by about 2 eV either way. Silica's is 9.9 eV against a measured 8.9 (Afanas'ev and Stesmans, 2000)."], "quench_ps": 13.8, "partly_crystallised": false, "density_g_cm3": 4.259, "optical_permittivity_zz": 3.285, "gap_ev": {"r2scan": 2.528, "hse06": 3.438, "dielectric_dependent_pbe0": 4.606, "dielectric_dependent_pbe0_with_vibrations": 4.538}, "cations": {"Al": {"anions_around": 4.0, "median_bond_angstrom": 1.784}, "Sr": {"anions_around": 5.184, "median_bond_angstrom": 2.498}}, "largest_force_left_ev_angstrom": 0.01, "structure_from_learned_potential": {"lattice_angstrom": [[12.886, 0.0, 0.0], [0.0, 12.886, 0.0], [0.0, 0.0, 12.886]], "sites_fractional": [["Sr", 0.0549, 0.165, 0.7997], ["Sr", 0.1414, 0.5883, 0.8057], ["Sr", 0.9784, 0.1085, 0.3602], ["Al", 0.185, 0.652, 0.3141], ["Sr", 0.7413, 0.1124, 0.6358], ["O", 0.6898, 0.097, 0.0054], ["O", 0.0639, 0.6152, 0.3663], ["O", 0.8625, 0.0375, 0.4951], ["Sr", 0.6917, 0.7983, 0.828], ["Sr", 0.55, 0.0931, 0.8859], ["O", 0.7548, 0.6399, 0.7502], ["O", 0.4256, 0.3303, 0.664], ["Sr", 0.4897, 0.2926, 0.3124], ["O", 0.6459, 0.8723, 0.2036], ["O", 0.3532, 0.0848, 0.2266], ["O", 0.5699, 0.9354, 0.7842], ["O", 0.5297, 0.4817, 0.8525], ["O", 0.176, 0.3636, 0.5052], ["O", 0.827, 0.5449, 0.2455], ["Al", 0.6886, 0.6689, 0.6339], ["O", 0.2733, 0.5489, 0.6751], ["Sr", 0.8357, 0.0276, 0.8943], ["Al", 0.4546, 0.871, 0.8348], ["Sr", 0.5612, 0.6297, 0.4428], ["Sr", 0.7115, 0.4063, 0.4553], ["Sr", 0.7142, 0.1649, 0.3768], ["Sr", 0.2083, 0.9819, 0.2552], ["O", 0.4268, 0.9378, 0.9526], ["Sr", 0.5463, 0.7576, 0.0513], ["Sr", 0.3656, 0.4044, 0.4996], ["O", 0.5134, 0.465, 0.3906], ["Sr", 0.8455, 0.3496, 0.1887], ["Sr", 0.6072, 0.37, 0.717], ["O", 0.8568, 0.1638, 0.2366], ["O", 0.4364, 0.186, 0.0095], ["O", 0.9164, 0.0706, 0.7079], ["O", 0.7236, 0.3843, 0.0476], ["Sr", 0.5071, 0.1758, 0.6044], ["O", 0.7267, 0.5811, 0.5362], ["Sr", 0.4659, 0.0344, 0.3802], ["O", 0.4283, 0.8427, 0.2178], ["Sr", 0.4343, 0.6143, 0.759], ["O", 0.3723, 0.8639, 0.7244], ["Sr", 0.3767, 0.5181, 0.2476], ["Sr", 0.7601, 0.0214, 0.1567], ["O", 0.0275, 0.9035, 0.5799], ["O", 0.1309, 0.9292, 0.0764], ["O", 0.5733, 0.6706, 0.2417], ["O", 0.6504, 0.1958, 0.7762], ["Sr", 0.6398, 0.4913, 0.1951], ["Sr", 0.9132, 0.7809, 0.6689], ["O", 0.29, 0.9713, 0.4564], ["Sr", 0.6063, 0.2457, 0.1066], ["O", 0.9123, 0.9455, 0.0499], ["O", 0.7743, 0.4104, 0.7959], ["O", 0.094, 0.72, 0.9288], ["Sr", 0.7806, 0.2708, 0.9055], ["Sr", 0.7336, 0.8926, 0.4542], ["O", 0.7229, 0.8026, 0.6171], ["Sr", 0.2615, 0.375, 0.7354], ["O", 0.6813, 0.3295, 0.2871], ["O", 0.1323, 0.1785, 0.2803], ["Sr", 0.296, 0.2378, 0.1504], ["O", 0.0169, 0.6247, 0.6598], ["O", 0.1865, 0.7877, 0.2922], ["Sr", 0.883, 0.5875, 0.4211], ["Sr", 0.3426, 0.8035, 0.3932], ["O", 0.605, 0.0268, 0.5191], ["Sr", 0.9039, 0.7357, 0.9711], ["Sr", 0.0652, 0.9002, 0.8906], ["Sr", 0.6958, 0.5293, 0.9121], ["O", 0.2868, 0.62, 0.4006], ["O", 0.5034, 0.7482, 0.8746], ["O", 0.1729, 0.2025, 0.0083], ["Sr", 0.096, 0.3624, 0.9662], ["O", 0.5515, 0.6732, 0.6274], ["O", 0.9391, 0.1766, 0.9411], ["Al", 0.5483, 0.8041, 0.2713], ["Sr", 0.8734, 0.5007, 0.6788], ["Sr", 0.217, 0.9447, 0.638], ["Sr", 0.2356, 0.1713, 0.4415], ["O", 0.1998, 0.59, 0.194], ["O", 0.8812, 0.853, 0.8366], ["O", 0.0262, 0.3874, 0.1436], ["Sr", 0.0216, 0.1458, 0.106], ["O", 0.1732, 0.0206, 0.8046], ["O", 0.8456, 0.7687, 0.3773], ["O", 0.666, 0.2592, 0.544], ["O", 0.0096, 0.9591, 0.2563], ["O", 0.7214, 0.7038, 0.0098], ["O", 0.2486, 0.4533, 0.908], ["Sr", 0.1496, 0.5589, 0.5394], ["Al", 0.9699, 0.0295, 0.5867], ["Al", 0.0065, 0.8963, 0.1356], ["Sr", 0.194, 0.7469, 0.086], ["O", 0.4151, 0.2024, 0.4543], ["O", 0.5933, 0.1114, 0.2501], ["O", 0.8997, 0.4149, 0.5019], ["O", 0.0671, 0.1206, 0.5456], ["O", 0.3069, 0.3587, 0.3008], ["O", 0.5375, 0.8205, 0.4076], ["Sr", 0.0177, 0.8237, 0.3874], ["Sr", 0.4835, 0.0115, 0.1269], ["O", 0.0709, 0.3504, 0.7604], ["Sr", 0.4187, 0.3856, 0.9612], ["Sr", 0.5318, 0.8703, 0.6101], ["Sr", 0.0215, 0.3044, 0.5825], ["Sr", 0.2779, 0.0607, 0.9528], ["Sr", 0.1288, 0.3723, 0.3099], ["Sr", 0.0063, 0.5701, 0.1788], ["Sr", 0.7798, 0.7291, 0.2072], ["O", 0.479, 0.4006, 0.1385], ["O", 0.9853, 0.76, 0.1433]]}, "structure_after_r2scan": {"lattice_angstrom": [[12.792, -0.1, -0.621], [-0.1, 13.184, -0.066], [-0.621, -0.066, 12.476]], "sites_fractional": [["Sr", 0.0445, 0.1665, 0.8], ["Sr", 0.177, 0.6142, 0.8226], ["Sr", 0.9976, 0.1051, 0.3667], ["Al", 0.2087, 0.6642, 0.3362], ["Sr", 0.7335, 0.1173, 0.6226], ["O", 0.686, 0.0996, 0.9928], ["O", 0.0829, 0.6288, 0.3788], ["O", 0.8604, 0.0571, 0.4844], ["Sr", 0.6816, 0.781, 0.8455], ["Sr", 0.5328, 0.0909, 0.8659], ["O", 0.7818, 0.6428, 0.7611], ["O", 0.3742, 0.2842, 0.6248], ["Sr", 0.5126, 0.3262, 0.3565], ["O", 0.6367, 0.8653, 0.226], ["O", 0.3564, 0.0317, 0.1739], ["O", 0.5695, 0.92, 0.791], ["O", 0.5105, 0.4777, 0.8352], ["O", 0.155, 0.3634, 0.4982], ["O", 0.8402, 0.5558, 0.2261], ["Al", 0.7098, 0.6738, 0.6356], ["O", 0.2673, 0.539, 0.6646], ["Sr", 0.828, 0.0233, 0.8903], ["Al", 0.4424, 0.8661, 0.8162], ["Sr", 0.5447, 0.6259, 0.4517], ["Sr", 0.7222, 0.4137, 0.5043], ["Sr", 0.7334, 0.1844, 0.3657], ["Sr", 0.2162, 0.9864, 0.2811], ["O", 0.4019, 0.9521, 0.9112], ["Sr", 0.5153, 0.6673, 0.0347], ["Sr", 0.3356, 0.446, 0.5025], ["O", 0.5237, 0.4532, 0.4963], ["Sr", 0.8549, 0.3615, 0.1796], ["Sr", 0.5596, 0.358, 0.6842], ["O", 0.8751, 0.1809, 0.237], ["O", 0.4398, 0.1982, 0.989], ["O", 0.9045, 0.0588, 0.7111], ["O", 0.7169, 0.3775, 0.03], ["Sr", 0.4915, 0.1491, 0.5678], ["O", 0.73, 0.5966, 0.5263], ["Sr", 0.4922, 0.0219, 0.3389], ["O", 0.4335, 0.7879, 0.1501], ["Sr", 0.4333, 0.6189, 0.7346], ["O", 0.3706, 0.8475, 0.6862], ["Sr", 0.3719, 0.5291, 0.2326], ["Sr", 0.7658, 0.0324, 0.1565], ["O", 0.0204, 0.91, 0.5816], ["O", 0.1264, 0.9279, 0.0978], ["O", 0.5702, 0.6485, 0.2506], ["O", 0.6194, 0.1868, 0.7451], ["Sr", 0.6576, 0.4937, 0.1822], ["Sr", 0.9205, 0.7883, 0.6825], ["O", 0.2913, 0.9966, 0.482], ["Sr", 0.5991, 0.2404, 0.1013], ["O", 0.9167, 0.9802, 0.0605], ["O", 0.7472, 0.3984, 0.7498], ["O", 0.1065, 0.7269, 0.947], ["Sr", 0.7607, 0.2638, 0.8848], ["Sr", 0.7399, 0.8917, 0.4347], ["O", 0.7397, 0.804, 0.6105], ["Sr", 0.2457, 0.3725, 0.73], ["O", 0.6992, 0.3573, 0.3042], ["O", 0.1533, 0.1752, 0.2929], ["Sr", 0.3189, 0.2165, 0.1953], ["O", 0.0259, 0.6336, 0.6929], ["O", 0.2089, 0.7987, 0.3298], ["Sr", 0.8729, 0.5966, 0.4124], ["Sr", 0.3406, 0.8175, 0.4797], ["O", 0.6094, 0.0146, 0.5106], ["Sr", 0.9156, 0.7025, 0.9499], ["Sr", 0.0647, 0.9034, 0.9116], ["Sr", 0.6903, 0.5118, 0.8872], ["O", 0.3233, 0.6233, 0.4144], ["O", 0.4734, 0.7462, 0.8737], ["O", 0.1801, 0.2184, 0.0359], ["Sr", 0.1003, 0.367, 0.9718], ["O", 0.5733, 0.6832, 0.6446], ["O", 0.9287, 0.1879, 0.9337], ["Al", 0.534, 0.7795, 0.2594], ["Sr", 0.9001, 0.4943, 0.7103], ["Sr", 0.2064, 0.9715, 0.6524], ["Sr", 0.2546, 0.189, 0.4756], ["O", 0.2102, 0.6179, 0.2035], ["O", 0.8769, 0.8471, 0.8576], ["O", 0.0271, 0.4132, 0.1377], ["Sr", 0.0225, 0.144, 0.1035], ["O", 0.1595, 0.0278, 0.8244], ["O", 0.8536, 0.7708, 0.3739], ["O", 0.6429, 0.2495, 0.5148], ["O", 0.0137, 0.9548, 0.2738], ["O", 0.6983, 0.6718, 0.0053], ["O", 0.2466, 0.4581, 0.9089], ["Sr", 0.1036, 0.5428, 0.5516], ["Al", 0.9625, 0.0312, 0.5912], ["Al", 0.0, 0.9015, 0.1429], ["Sr", 0.2342, 0.7764, 0.1101], ["O", 0.4149, 0.1767, 0.3846], ["O", 0.6147, 0.1073, 0.2336], ["O", 0.9166, 0.4469, 0.5264], ["O", 0.0685, 0.1197, 0.575], ["O", 0.3173, 0.3806, 0.3122], ["O", 0.5071, 0.8125, 0.3934], ["Sr", 0.0285, 0.8212, 0.4008], ["Sr", 0.495, 0.9573, 0.0912], ["O", 0.0559, 0.3517, 0.7504], ["Sr", 0.413, 0.3807, 0.962], ["Sr", 0.5603, 0.87, 0.6074], ["Sr", 0.0081, 0.2977, 0.57], ["Sr", 0.2831, 0.0778, 0.9765], ["Sr", 0.1349, 0.3618, 0.2988], ["Sr", 0.0193, 0.5931, 0.182], ["Sr", 0.7774, 0.7347, 0.1912], ["O", 0.4843, 0.4145, 0.1432], ["O", 0.9568, 0.7729, 0.1331]]}, "run_times": ["r²SCAN and HSE06 on the channel's crystal in our DFT code (8 atoms): 28 s on 16 vCPUs (AMD EPYC).", "melt and quench of the insulator on the channel with PET-MAD, 10 runs (231 atoms): 539 to 2,672 s each on 16 vCPUs (AMD EPYC, Intel Xeon).", "r²SCAN relaxation of the stack in our DFT code, 10 runs (231 atoms): 239 to 479 s each on 16 vCPUs (AMD EPYC, Intel Xeon).", "melt, quench and vibrations of the glass with PET-MAD, on its energy's gradient, 6 runs (113 atoms): 4,187 to 4,256 s each on 4 vCPUs (AMD EPYC).", "r²SCAN relaxation of the glass in our DFT code, 6 runs (113 atoms): 149 to 2,155 s each on 16 vCPUs (AMD EPYC, Intel Xeon).", "levels of the glass in our DFT code, once with HSE06 and twice with dielectric-dependent PBE0, 6 runs (113 atoms): 319 to 690 s each on 16 vCPUs (AMD EPYC, Intel Xeon)."]}